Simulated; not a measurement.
{"material": "amorphous Ta₆₅Zr₂₉La₆ oxide", "family": "amorphous high-κ oxides", "design": {"base": "Ta", "second": "Zr", "second_percent": 29, "third": "La", "third_percent": 6, "fourth": null, "fourth_percent": 0, "nitrogen": 0}, "nominal_atomic_percent": {"La": 1.82, "O": 69.65, "Ta": 19.73, "Zr": 8.8}, "method": "The learned potential PET-MAD-S 1.6 cooled 6 melts of about 102 atoms (starting temperature 4300 to 4400 K) at 94 to 98 K/ps, with its pressure corrected to DFT's, to 45% of their starting temperature, and then to 300 K in a few ps. r²SCAN+rVV10 then relaxed each glass's atoms and volume at 0 K. Springs kept the hot anions from pairing. So fast a quench leaves more disorder than a real glass has, and the composition may really crystallise or unmix. VASP then calculated the cells in r²SCAN+rVV10 at one k-point, without spin. A cell counts as relaxed if no force is over 0.15 eV/Å. A learned potential proposes how the ions follow a strain or a field, and directions in which it slides are pinned. That can leave one cell's modulus a fifth too high. The moduli are Voigt's averages, an upper bound. Neighbours are counted within 1.32 times the cation's usual distance to its three nearest anions, and their means are over the cations. The mean bond length averages each kind of bond's median. The formation energy is from the elements' crystals and molecules, whose runs had their own cutoff and k-meshes, with no correction. The electrons' responses are plain r²SCAN's. The spectrum is of independent electrons on a finer mesh, with the empty bands raised by HSE06's shift. Tauc's line is fitted where α is 30,000 to 200,000 per cm, and no gap is given where it ends well below the cells' lowest transitions. The index is at 633 nm, from ε∞ in a finite field, with that spectrum's dispersion.", "check_against_measurements": {"summary": "Against measurements on dense films and bulk glasses of oxides and oxynitrides, this method's mean error, and its root-mean-square error in a change, were: density 1% low and 5% (45 cases); Young's modulus 18% low and 21% (29 cases); index 1% high and 3% (34 cases); dielectric constant κ 3% low and 37% (76 cases); Tauc gap 13% low and 23% (31 cases, and 1 with no value). Over amorphous materials of all sorts, they were 1% high and 2% for 50 bond lengths, and 1% high and 13% for 53 coordination numbers. No formation energy or thermal conductivity was compared.", "properties": {"density": {"bar": "met", "least_change_taken_as_resolved": "12%"}, "Young's modulus": {"bar": "missed, with an error in a change of 21% (23% among films), against a bar of 11% and 64% for predicting no change", "least_change_taken_as_resolved": "26%"}, "refractive index": {"bar": "missed, with an error in a change of 4.1% among films, against a bar of 3.5% and 19% for predicting no change", "least_change_taken_as_resolved": "7%"}, "dielectric constant κ": {"bar": "missed, with an error in a change of 37% (45% among films), against a bar of 15% and 90% for predicting no change", "least_change_taken_as_resolved": "57%"}, "Tauc gap": {"bar": "missed, with an error in a change of 23%, against a bar of 9% and 39% for predicting no change", "least_change_taken_as_resolved": "26%"}, "mean bond length": {"bar": "missed, with an error in a change of 2.7% among films, against a bar of 2% and 22% for predicting no change", "least_change_taken_as_resolved": "4%"}, "mean coordination number": {"bar": "missed, with an error in a change of 13% (15% among films), against a bar of 10% and 69% for predicting no change", "least_change_taken_as_resolved": "17%"}}}, "density_g_per_cm3": {"mean": 7.003, "standard_error": 0.074, "cells": 6}, "youngs_modulus_gpa": {"mean": 99.258, "standard_error": 4.437, "cells": 6}, "refractive_index": {"mean": 2.12, "standard_error": 0.019, "cells": 4}, "static_dielectric_constant": {"mean": 19.515, "standard_error": 1.161, "cells": 4}, "tauc_gap_ev": {"mean": 4.746, "standard_error": 0.055, "cells": 4}, "mean_coordination": {"mean": 6.022, "standard_error": 0.056, "cells": 6}, "mean_bond_length_angstrom": {"mean": 2.057, "standard_error": 0.006, "cells": 6}, "formation_energy_ev_per_atom": {"mean": -3.238, "standard_error": 0.006, "cells": 6}, "reuss_lower_bound_on_youngs_modulus_gpa": 90.677, "neighbours": {"La": {"O": {"number": 7.909, "median_distance_angstrom": 2.528}}, "O": {"La": {"number": 0.204, "median_distance_angstrom": 2.528}, "Ta": {"number": 1.642, "median_distance_angstrom": 1.972}, "Zr": {"number": 0.778, "median_distance_angstrom": 2.112}}, "Ta": {"O": {"number": 5.793, "median_distance_angstrom": 1.972}}, "Zr": {"O": {"number": 6.148, "median_distance_angstrom": 2.112}}}, "spectrum": {"note": "Near and below the gap it includes the defect states that so fast a quench leaves.", "photon_energy_ev": [3.7, 4.2, 4.7, 5.2, 5.7, 6.2, 6.7, 7.2, 7.7], "epsilon_2": [0.0, 0.0, 0.027, 0.485, 1.992, 3.975, 5.314, 5.766, 5.445]}, "notes_on_the_results": {"remarks": ["HSE06's highest filled and lowest empty levels at Γ, which may be a defect's, lie 4.50, 4.75, 4.85, 4.96 eV apart in the cells. It puts the six levels on each side of the gap 1.06 eV further apart, on average, than r²SCAN does.", "Tauc's line is fitted to the cells' mean r²SCAN spectrum of independent electrons, raised by that much, where α is 30,000 to 200,000 cm⁻¹. α first reaches 10,000 cm⁻¹ at 4.90 eV and 100,000 cm⁻¹ at 5.45 eV.", "The cells' own indices are 2.146, 2.137, 2.133, 2.064, and those cells' mean density is 7.040 g/cm³."]}, "run_times": ["melt and quench on the learned potential PET-MAD-S 1.6 (with VASP's single points, to correct its pressure), 6 runs (102 to 103 atoms): 4,462 to 7,096 s each on 4 vCPUs (AMD EPYC, Intel Xeon).", "r²SCAN+rVV10 relaxation in VASP, 6 runs (102 to 103 atoms): 662 to 1,986 s each on 16 vCPUs (AMD EPYC, Intel Xeon).", "r²SCAN response to a field in VASP, 4 runs (102 atoms): 2,034 to 2,874 s each on 16 vCPUs (AMD EPYC, Intel Xeon).", "r²SCAN+rVV10 force constants in VASP, 4 runs (102 atoms): 489 to 1,065 s each on 16 vCPUs (AMD EPYC, Intel Xeon).", "r²SCAN+rVV10 elastic constants in VASP, 6 runs (102 to 103 atoms): 600 to 1,376 s each on 16 vCPUs (AMD EPYC).", "HSE06 levels in VASP, 4 runs (102 atoms): 270 to 503 s each on 16 vCPUs (AMD EPYC, Intel Xeon).", "r²SCAN optical spectrum in VASP, 4 runs (102 atoms): 580 to 1,138 s each on 16 vCPUs (AMD EPYC, Intel Xeon).", "r²SCAN response to a field in VASP (again, by damped steps, as the Born charges had missed their sum rule) (102 atoms): 2,576 s on 16 vCPUs (AMD EPYC)."]}